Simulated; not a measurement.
{"formula": "NaLiTl2I4", "space_group": "P2/m", "property": "effective masses", "method": {"name": "r²SCAN+rVV10 without spin–orbit coupling or phonons, as the bare bands' conductivity masses, averaged over each edge's carriers at 300 K", "program": "The DFT code and BoltzTraP2 26.3.1", "known_error": "Without spin–orbit coupling, masses in compounds of Tl, Pb, Bi, Po or At can be far off, and in our tests on two lead chalcogenides were about four times the measured ones or more."}, "notes": ["A carrier's mass is the harmonic mean over directions.", "The distance to the next band is the least at one k-point, among the states within 0.1 eV of the edge.", "Spin–orbit coupling on its heavy atoms can change the masses markedly.", "Coordinates of k are in the reciprocal axes of the conventional cell.", "The remaining notes are on the crystal's structure and ground state.", "Without spin–orbit coupling, the gap in r²SCAN+rVV10 of a halide of Tl or Pb is typically about 10% too narrow.", "With spin–orbit coupling a gap in r²SCAN+rVV10 is usually too narrow, so it needn't be nearer the real one than the gap without."], "structure": {"cell": {"a": 7.889, "b": 4.548, "c": 8.352, "beta": 108.23}, "sites": [["Na", "1a", 0, 0, 0], ["Li", "1e", 0.5, 0.5, 0], ["Tl", "1f", 0, 0.5, 0.5], ["Tl", "1g", 0.5, 0, 0.5], ["I", "2m", 0.2699, 0, 0.7874], ["I", "2n", 0.2474, 0.5, 0.2164]], "relaxed_in": "r²SCAN+rVV10", "starting_structure": "a calculated one from the Alexandria database"}, "values": {"electron_mass_mₑ": 0.43, "electron_masses_by_direction_mₑ": {"at 7° from [101]": 0.27, "along b": 0.59, "at 11° from [10−1]": 0.64}, "electron_density_of_states_mass_mₑ": 0.45, "effective_density_of_conduction_states_at_300_K_per_cm3": 7.7e+18, "conduction_bottom_at": "zone-boundary point k = (0.5, 0.5, −0.5)", "distance_to_the_next_conduction_band_eV": 0.2, "hole_mass_mₑ": 0.56, "hole_masses_by_direction_mₑ": {"normal to the ab plane": 0.31, "along b": 0.92, "along a": 0.93}, "hole_density_of_states_mass_mₑ": 0.63, "effective_density_of_valence_states_at_300_K_per_cm3": 1.3e+19, "valence_top_at": "zone-boundary point k = (0, 0, 0.5)", "distance_to_the_next_valence_band_eV": 0.76}, "ground_state": {"method": "r²SCAN+rVV10", "program": "dft", "energy_above_hull_meV_per_atom": 29, "magnetic_order": "none"}, "run_times": {"this_property": ["r²SCAN+rVV10 single point with band energies, 5 runs (8 atoms, 32 k-points): from 9 s (bands at 288 k-points) to 23 s (bands at 320 k-points) on 16 vCPUs (Intel Xeon), summing to 75 s.", "r²SCAN+rVV10 single point with band energies (8 atoms, 32 k-points, bands at 52 k-points): 20 s on 4 vCPUs (Intel Xeon).", "BoltzTraP2, band interpolation and Boltzmann transport (8 atoms, 3 bands, 625 irreducible k-points): 27 s on 4 vCPUs (AMD EPYC).", "Together these used 23 vCPU-minutes."]}}